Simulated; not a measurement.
{"formula": "BiInSe3", "space_group": "R3m", "property": "point defect", "of": {"defect": "interstitial H"}, "method": {"name": "r²SCAN+rVV10 supercell at one k-point, searched from several starting structures in PBEsol, corrected for its size, and set against HSE06's band edges", "program": "VASP 6.6.1, with our DFT code for the band edges and the permittivity, and pydefect 0.10.1 for the correction", "known_error": "Hydrogen's levels were 0.07 eV from measured ones on average in eight semiconductors; formation energies were 0.5 eV off for Schottky and Frenkel pairs, nearly all in halides, and a like calculation of neutral oxygen vacancies was 0.8 eV off."}, "notes": ["Charges from +1 to −1 were calculated, in a supercell of 50 atoms whose images lie 10.7 Å apart. There, at one mean-value k-point, away from Γ, VASP relaxed eleven defect structures with PBEsol, and then, with r²SCAN+rVV10, the best at each charge that the defect held. A relaxation stops, often at its first step in the second functional, once it is predicted to gain under 4 meV more in the first or 8 meV in the second, and that gain is counted. One that runs out of steps may have up to 50 meV left. The size correction (after Kumagai and Oba) uses a static permittivity of 13 to 53 by axis.", "H₂ is taken as no richer than at 1000 K and 1 bar, and all else is at 0 K.", "Only its likeliest places were calculated, so a lower one may have been missed. Only the nearest neighbours are listed, so longer bonds may be left out.", "The remaining notes are on the crystal's structure and ground state.", "The ground state's two gaps alone don't show whether spin–orbit coupling has inverted the bands.", "Without spin–orbit coupling, the gap in r²SCAN+rVV10 of a compound of Pb, Bi or Po can be far wider than the real one, as it is in PbTe and Bi₂Te₃.", "With spin–orbit coupling a gap in r²SCAN+rVV10 is usually too narrow, unless the bands are inverted, so it needn't be nearer the real one than the gap without."], "structure": {"cell": {"a": 4.046, "c": 28.743}, "sites": [["Bi", "3a", 0, 0, 0], ["In", "3a", 0, 0, 0.2021], ["Se", "3a", 0, 0, 0.3886], ["Se", "3a", 0, 0, 0.5968], ["Se", "3a", 0, 0, 0.8232]], "relaxed_in": "r²SCAN+rVV10", "starting_structure": "a calculated one from the Materials Project"}, "values": {"host_band_gap_eV": 1.22, "stable_charges": [1, 0], "transition_levels": [{"charges": "+1/0", "above_valence_band_eV": 1.22, "below_conduction_band_eV": 0.0, "kind": "shallow donor"}], "formation_energy_with_fermi_level_at_valence_band_top_eV": {"+1": 0.5, "0": 1.72, "-1": 3.23}, "formation_energy_with_fermi_level_in_mid_gap_eV": 1.11, "growth_for_these_energies": {"favours_the_defect": "most", "chemical_potentials_from_elements_at_0_K_eV": {"H": -0.71}, "in_equilibrium_with": ["H₂ gas at 1000 K and 1 bar"]}}, "ground_state": {"method": "r²SCAN+rVV10", "program": "our DFT code", "energy_above_hull_meV_per_atom": 4, "magnetic_order": "none"}, "notes_on_the_results": {"notes": ["Aligned by the mean electrostatic potential, HSE06's valence-band top lies 0.16 eV below r²SCAN+rVV10's, and its conduction-band bottom 0.03 eV above r²SCAN+rVV10's, whose gap is 1.03 eV with the supercell's settings. These values leave out spin–orbit coupling, which narrows the ground state's gap by 0.51 eV. Unless it is said below, a deep level stays put while those edges move, so its depth changes by that edge's shift.", "The level (+1/0) is shallow: no deeper state of its electron was found by a search that began in PBEsol, and a hydrogen-like model with a calculated band mass of 0.2 free-electron masses binds it by under 0.01 eV. No negative state was found to be stable in the gap (though the crossing (+1/−1) lies only 0.15 eV inside the conduction band).", "At a charge of +1, it has 1 Se at 1.49 Å.", "At a charge of −1 it or the atoms near it can rearrange, but the best such structure that was found misses being stable by 0.29 eV where it comes nearest: it has 1 Se at 1.57 Å."]}, "run_times": {"this_property": ["Our DFT code, r²SCAN single point, 2 runs (5 atoms): 8 s (100 k-points) and 16 s (392 k-points) on 4 vCPUs (AMD EPYC).", "Our DFT code, r²SCAN single point with band energies, 3 runs (5 atoms): from 7 s (144 k-points, bands at 4 k-points) to 13 s (100 k-points, bands at 33 k-points) on 4 vCPUs (AMD EPYC), summing to 32 s.", "Our DFT code, HSE06 single point with band energies (5 atoms, 121 k-points, bands at 7 k-points): 2.3 min on 16 vCPUs (AMD EPYC).", "Our DFT code, r²SCAN DFPT Γ-point phonons, permittivity and Born charges with their ground state (5 atoms, 200 k-points, further k-points of its own for the field's response): 36 s on 16 vCPUs (AMD EPYC).", "pydefect, finite-size charge corrections, 11 runs: 1 to 2 s each on 4 vCPUs (AMD EPYC), summing to 21 s.", "Its runs, timed or not, include those on the perfect crystal, and any on an element, but not those behind its hull of competing phases."]}}